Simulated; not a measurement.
{"formula": "NaHgF4", "space_group": "C2/m", "property": "altermagnetism and spin splitting", "method": {"name": "r²SCAN", "program": "dft", "known_error": "Its classing of a given order agreed with a second analysis for all 137 antiferromagnets in our tests, so it is as sure as the calculated order and structure."}, "notes": ["These values belong to the calculated collinear order, which may well not be the real one, and another order would have others.", "In the calculated order, spins are parallel out to 4.46 Å, and opposed in all of the Hg–Hg pairs at 6.29 Å and in half at 6.46 Å. The real crystal's pattern can be another.", "The values leave out spin–orbit coupling.", "The remaining notes are on the crystal's structure and ground state.", "r²SCAN can choose the wrong magnetic order, or give one to a crystal that really has none."], "caution": "The crystal's structure or ground state is in some doubt; see the notes after the results.", "structure": {"cell": {"a": 6.463, "b": 4.462, "c": 6.455, "beta": 114.85}, "sites": [["Na", "2a", 0, 0, 0], ["Hg", "2d", 0, 0.5, 0.5], ["F", "4i", 0.1464, 0, 0.3955], ["F", "4i", 0.4005, 0, 0.1509]], "relaxed_in": "r²SCAN", "starting_structure": "a calculated one from the Alexandria database"}, "values": {"is_altermagnet": false, "largest_spin_moment_within_a_sphere_μB": 0.33}, "ground_state": {"method": "r²SCAN", "program": "dft", "energy_above_hull_meV_per_atom": 34, "magnetic_order": "antiferromagnetic", "kind_of_order_is_decided_in_this_method": false}, "notes_on_the_results": {"notes": ["It isn't an altermagnet, since a translation takes one spin's atoms to the other's, which makes the two spins' bands the same at every k-point. None of the orders that were searched is one.", "The remaining notes are on the crystal's structure and ground state.", "The crystal lies 34 meV per atom above another structure of this formula, one built by analogy with a form of RbHgF₄, in space group I4/mcm.", "The magnetic order is undecided, since the lowest states are too close to rank with confidence.", "The gap depends on the order: in r²SCAN and on the same k-points, another state, with a net moment of 1.0 μB per formula unit, has a gap that is 0.12 eV narrower.", "At its size, the gap in r²SCAN is typically 20 to 40% too narrow, by our tests, and can be under half the real one."]}}